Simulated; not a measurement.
{"formula": "Ca2HfZrP4", "space_group": "P2/m", "property": "electric field gradients and quadrupole couplings", "method": {"name": "r²SCAN", "program": "dft", "known_error": "In our tests on 74 crystals, 83 quadrupole couplings of various elements lay typically 10% from the measured ones, and within 25% four times in five, though small ones can be far off."}, "notes": ["The gradients are for atoms at rest. Vzz is the tensor's principal value of largest size. A coupling is the size of eQVzz/h, for the isotope's tabulated quadrupole moment Q (Stone, IAEA, INDC(NDS)-0833, 2021). A site's number counts its element's sites in the structure's order.", "Spin–orbit coupling is left out, which can move the gradients at and beside Hf. In our tests it moved some heavy elements' by next to nothing, and Bi's in Bi₂Se₃ by over half."], "caution": "Some of these results are doubtful; see the notes after them.", "structure": {"cell": {"a": 6.662, "b": 3.846, "c": 6.958, "beta": 108.61}, "sites": [["Ca", "1a", 0, 0, 0], ["Ca", "1e", 0.5, 0.5, 0], ["Hf", "1f", 0, 0.5, 0.5], ["Zr", "1g", 0.5, 0, 0.5], ["P", "2m", 0.2387, 0, 0.7226], ["P", "2n", 0.2567, 0.5, 0.2765]], "relaxed_in": "r²SCAN", "starting_structure": "a calculated one from the Alexandria database"}, "values": {"sites": {"Ca1": {"Vzz_1e21_V_per_m2": -0.2, "asymmetry": 0.07, "Vzz_axis": "at 49° to its shortest bond (to P)", "isotope": "43Ca", "quadrupole_coupling_size_MHz": 0.196, "highest_NQR_line_MHz": 0.042}, "Ca2": {"Vzz_1e21_V_per_m2": -0.21, "asymmetry": 0.11, "Vzz_axis": "at 50° to its shortest bond (to P)", "isotope": "43Ca", "quadrupole_coupling_size_MHz": 0.209, "highest_NQR_line_MHz": 0.045}, "Hf": {"Vzz_1e21_V_per_m2": -4.26, "asymmetry": 0.06, "isotope": "177Hf", "quadrupole_coupling_size_MHz": 347, "highest_NQR_line_MHz": 74.3}, "Zr": {"Vzz_1e21_V_per_m2": -1.82, "asymmetry": 0.02, "isotope": "91Zr", "quadrupole_coupling_size_MHz": 7.73, "highest_NQR_line_MHz": 2.32}, "P1": {"Vzz_1e21_V_per_m2": -0.61, "asymmetry": 0.09}, "P2": {"Vzz_1e21_V_per_m2": -0.6, "asymmetry": 0.08}}}, "ground_state": {"method": "r²SCAN", "program": "dft", "energy_above_hull_meV_per_atom": 0, "magnetic_order": "none"}, "notes_on_the_results": {"notes": ["At Hf, Zr, P1 and P2, a coarser mesh of k-points may change the gradient by up to a quarter, or by 0.04 × 10²¹ V/m² where it is small."]}, "run_times": {"this_property": ["r²SCAN single point with electric field gradients, 2 runs (8 atoms): 13 s (1,120 k-points) and 29 s (2,420 k-points) on 16 vCPUs (AMD EPYC)."]}}